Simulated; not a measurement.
{"material": "IrTe₂ on ZnO(10-10)", "family": "contacts to zinc oxide and gallium oxide", "design": {"semiconductor": "ZnO", "face": "(10-10)", "contact": "IrTe2"}, "name": "IrTe₂ on ZnO(10-10)", "semiconductor": "ZnO", "semiconductor_face": "(10-10)", "contact": "IrTe2", "contact_structure": "relaxed from COD 9009106", "contact_space_group": "P-3m1", "spin": "none, so any magnetic order is left out", "terminating_element": null, "segregated_element": null, "method": "Periodic cells of alternating semiconductor and contact, each with two interfaces and its own orientation of the contact, which takes the strain. The learned potential PET-MAD chose each cell's endings and arrangement. Our DFT code then relaxed all but the semiconductor's middle in r²SCAN (PAW, 480 eV). A barrier joins r²SCAN's Fermi level to the bulk's HSE06 band edges through the electrostatic potential in that middle, with spin–orbit coupling in the valence edge. It and the interface energy are means of the cell's two interfaces. The interface energy is against the bulk semiconductor and the strained contact, whose strain energy is the learned potential's, at the chemical potentials given, which are in the middle of any range that is left free, and against the pure element for any added atoms. That with no reservoir has each cell at the potentials that favour it least, of those that the two crystals allow. A relaxation has settled once its forces are under 0.12 eV/Å and the next step promises under 0.03 eV, or once they are under 0.35 eV/Å and two steps have gained under 0.03 eV.", "check_against_measurements": {"summary": "This method failed its comparison with measurements on such contacts. Against published electron barriers of 28 contacts on ZnO and β-Ga₂O₃, it was 0.57 eV off (root mean square), and 0.28 eV too low on average. The difference between two contacts was 0.75 eV off, which is worse than the 0.25 eV of predicting none, as it makes barriers vary with the metal far more than measured ones do. Compounds and interface energies are unchecked. That comparison came before the search was made to favour stoichiometric faces, and a rerun of most of its cases was still worse than predicting none. The calculated gaps of ZnO and β-Ga₂O₃ are only 2.50 and 4.19 eV, against a measured 3.35 (as quoted in Allen's thesis, University of Canterbury, 2008) and 4.88 (as quoted by Mock et al., Physical Review B 96, 245205, 2017), so hole barriers are probably too low. So these values are this method's, and aren't known to be a real contact's.", "properties": {}}, "notes": ["with one cell, the barrier is that of the arrangement found, and another search could give a different one", "every interface is clean and at 0 K; the search lets the outer 3 to 4 Å of each crystal mix, which for a reactive metal can take up most or all of the contact, as that may be only 11 Å thick", "the search is short and can miss the lowest arrangement, and the barriers have no image lowering or band bending", "the k-mesh is shifted to leave out the zone's centre, so states at a band's very edge aren't sampled; a negative barrier means that the Fermi level lies in the band, and its size is rough", "VASP supplied the band edges' small steps from the k-mesh to the true extrema, and the spin–orbit shift", "in choosing the cells, any more or less O than a stoichiometric face has was priced at whichever end of the semiconductor's range of chemical potentials favours it least"], "electron_barrier_eV": 0.76, "hole_barrier_eV": 1.74, "hse06_band_gap_eV": 2.5, "interface_energy_J_per_m2": 0.98, "interface_energy_with_no_reservoir_J_per_m2": 0.98, "values_are": "means over the cells", "cells_without_a_result": 0, "barrier_standard_error_eV": 0.27, "barrier_standard_error_is": "from the 0.27 eV by which such a contact's cells usually scatter", "chemical_potentials_against_the_elements_eV": {"Zn": -1.64, "O": -1.64, "Ir": -0.46, "Te": -0.23}, "cells": [{"contact_face": "(0001)", "contact_strains_percent": [5.6, -5.5], "area_angstrom2": 67.7, "formula": "Ir15O64Te30Zn64", "electron_barrier_eV": 0.76, "hole_barrier_eV": 1.74, "interface_energy_J_per_m2": 0.98, "k_mesh": [4, 4, 1], "largest_force_eV_per_angstrom": 0.084, "relaxation_settled": true, "thickest_mixed_layer_angstrom": 0.0, "contact_atoms": 45, "contact_atoms_over_3.6_angstrom_from_the_semiconductors": 35, "structure_from_the_learned_potential": {"lattice_angstrom": [[-6.478, 0.0, 0.0], [-3.239, -10.451, 0.0], [-2.036, -4.582, 39.355]], "species": ["Te", "Te", "Te", "Te", "Te", "Ir", "Ir", "Ir", "Ir", "Ir", "Te", "Te", "Te", "Te", "Te", "O", "Zn", "O", "Zn", "O", "O", "Zn", "Zn", "Zn", "Zn", "O", "O", "Zn", "Zn", "O", "O", "Zn", "Zn", "O", "O", "O", "O", "Zn", "Zn", "O", "O", "O", "O", "Zn", "Zn", "Zn", "Zn", "Zn", "O", "Zn", "O", "Zn", "O", "Zn", "O", "Zn", "O", "Zn", "O", "Zn", "O", "Zn", "O", "Zn", "O", "Zn", "O", "Zn", "O", "Zn", "O", "Zn", "O", "Zn", "O", "Zn", "O", "Zn", "O", "Zn", "O", "Zn", "O", "Zn", "O", "Zn", "O", "Zn", "O", "Zn", "O", "Zn", "O", "Zn", "O", "Zn", "O", "Zn", "O", "Zn", "O", "Zn", "O", "Zn", "O", "Zn", "O", "Zn", "O", "Zn", "O", "Zn", "Zn", "Zn", "Zn", "O", "O", "O", "O", "Zn", "Zn", "O", "O", "O", "O", "Zn", "Zn", "O", "O", "Zn", "Zn", "O", "O", "Zn", "Zn", "Zn", "O", "O", "Zn", "Zn", "O", "Zn", "O", "Te", "Te", "Te", "Te", "Te", "Ir", "Ir", "Ir", "Ir", "Ir", "Te", "Te", "Te", "Te", "Te", "Te", "Te", "Te", "Te", "Te", "Ir", "Ir", "Ir", "Ir", "Ir", "Te", "Te", "Te", "Te", "Te"], "cartesian_positions_angstrom": [[-5.855, -0.88, -15.593], [-2.586, -7.1, -15.59], [-2.614, -2.897, -15.564], [-5.858, -9.156, -15.528], [-5.863, -5.011, -15.474], [-3.556, -9.223, -14.235], [-3.619, -0.813, -14.199], [-3.569, -4.992, -14.194], [-6.848, -2.908, -14.125], [-6.867, -7.096, -14.089], [-4.552, -7.122, -12.946], [-1.362, -0.765, -12.854], [-4.569, -2.911, -12.835], [-7.837, -4.978, -12.772], [-7.848, -9.254, -12.747], [-4.866, -7.203, -10.272], [-4.846, 0.015, -10.218], [-4.882, -1.892, -10.207], [-8.089, -5.282, -10.136], [-1.645, -2.074, -10.138], [-8.111, -7.183, -10.14], [-1.602, -0.184, -10.116], [-4.854, -5.362, -9.906], [-6.491, -7.846, -9.395], [-3.245, -7.844, -9.384], [-6.437, -9.82, -9.355], [-3.253, -9.816, -9.355], [-6.462, -2.592, -9.364], [-3.299, -2.592, -9.363], [-3.236, -4.578, -9.302], [-6.468, -4.576, -9.291], [-3.24, -0.011, -7.458], [-6.47, -0.01, -7.457], [-6.465, -7.213, -7.474], [-3.256, -7.21, -7.468], [-6.474, -1.98, -7.447], [-3.255, -1.981, -7.446], [-3.226, -5.24, -7.405], [-6.488, -5.243, -7.399], [-8.094, -9.81, -6.547], [-4.856, -9.827, -6.542], [-4.857, -4.593, -6.523], [-1.62, -4.582, -6.514], [-1.625, -2.593, -6.548], [-8.098, -7.829, -6.562], [-4.861, -7.848, -6.536], [-4.864, -2.606, -6.525], [-1.62, -5.228, -4.648], [-8.097, -7.206, -4.678], [-4.858, -5.226, -4.654], [-4.858, -7.204, -4.666], [-8.097, -10.441, -4.67], [-4.858, -1.97, -4.656], [-4.858, -10.45, -4.666], [-1.62, -1.977, -4.665], [-3.239, -7.831, -3.74], [-3.239, -9.811, -3.74], [-6.478, -7.831, -3.74], [-6.478, -9.811, -3.74], [-6.478, -2.605, -3.74], [-6.478, -4.585, -3.74], [-3.239, -2.605, -3.74], [-3.239, -4.585, -3.74], [-6.478, -5.218, -1.87], [-6.478, -7.198, -1.87], [-3.239, -5.218, -1.87], [-3.239, -7.198, -1.87], [-6.478, -10.444, -1.87], [-3.239, -1.973, -1.87], [-3.239, -10.444, -1.87], [-6.478, -1.973, -1.87], [-8.097, -7.831, -0.935], [-8.097, -9.811, -0.935], [-4.858, -7.831, -0.935], [-4.858, -9.811, -0.935], [-4.858, -2.605, -0.935], [-4.858, -4.585, -0.935], [-1.619, -2.605, -0.935], [-1.619, -4.585, -0.935], [-4.858, -5.218, 0.935], [-4.858, -7.198, 0.935], [-1.619, -5.218, 0.935], [-8.097, -7.198, 0.935], [-4.858, -10.444, 0.935], [-1.619, -1.973, 0.935], [-8.097, -10.444, 0.935], [-4.858, -1.973, 0.935], [-6.478, -7.831, 1.87], [-6.478, -9.811, 1.87], [-3.239, -7.831, 1.87], [-3.239, -9.811, 1.87], [-3.239, -2.605, 1.87], [-3.239, -4.585, 1.87], [-6.478, -2.605, 1.87], [-6.478, -4.585, 1.87], [-3.239, -5.218, 3.74], [-3.239, -7.198, 3.74], [-6.478, -5.218, 3.74], [-6.478, -7.198, 3.74], [-3.239, -10.444, 3.74], [-6.478, -1.973, 3.74], [-6.478, -10.444, 3.74], [-3.239, -1.973, 3.74], [-4.858, -7.838, 4.65], [-4.858, -9.817, 4.677], [-8.097, -7.838, 4.655], [-8.097, -9.816, 4.665], [-1.62, -2.6, 4.672], [-1.619, -4.58, 4.655], [-4.858, -2.61, 4.667], [-4.858, -4.588, 4.665], [-4.856, -0.005, 6.536], [-8.092, -5.214, 6.524], [-1.619, 0.014, 6.561], [-4.854, -5.2, 6.55], [-4.859, -7.189, 6.514], [-8.1, -7.201, 6.523], [-4.861, -1.984, 6.542], [-1.623, -1.967, 6.548], [-6.468, -7.848, 7.4], [-3.253, -7.846, 7.405], [-3.222, -4.586, 7.445], [-6.484, -4.585, 7.447], [-3.222, -9.817, 7.467], [-6.492, -9.819, 7.472], [-3.239, -2.615, 7.461], [-6.485, -2.615, 7.46], [-6.493, -7.177, 9.289], [-3.246, -7.179, 9.299], [-3.182, -5.193, 9.362], [-6.499, -5.192, 9.363], [-3.282, -1.971, 9.357], [-6.466, -1.967, 9.355], [-6.477, 0.005, 9.384], [-3.23, 0.004, 9.391], [-8.107, -7.963, 9.9], [-4.85, -9.78, 10.136], [-4.838, -4.674, 10.13], [-4.878, -2.783, 10.126], [-4.872, -7.879, 10.141], [-1.601, -4.493, 10.216], [-1.634, -2.583, 10.221], [-8.094, -9.804, 10.27], [-1.841, -1.38, 12.749], [-5.093, -7.551, 12.771], [-1.886, -5.477, 12.828], [-5.089, -3.339, 12.852], [-8.372, -9.704, 12.93], [-6.06, -9.674, 14.082], [-6.087, -5.483, 14.116], [-2.876, -7.575, 14.174], [-2.832, -3.389, 14.196], [-6.129, -1.343, 14.23], [-7.066, -7.593, 15.466], [-3.831, -1.283, 15.528], [-3.837, -5.486, 15.551], [-7.073, -3.455, 15.591], [-3.862, -9.677, 15.586], [-8.108, -9.621, 18.3], [-4.879, -7.528, 18.304], [-8.113, -5.426, 18.298], [-4.874, -3.351, 18.308], [-1.642, -1.251, 18.307], [-5.863, -1.257, 19.669], [-5.862, -9.621, 19.687], [-2.623, -7.529, 19.662], [-5.865, -5.438, 19.676], [-2.62, -3.348, 19.68], [-3.607, -9.616, 21.044], [-6.854, -7.525, 21.047], [-3.61, -5.448, 21.04], [-6.844, -3.343, 21.049], [-3.616, -1.267, 21.05]]}, "structure_relaxed_in_r2scan": {"lattice_angstrom": [[-6.478, 0.0, 0.0], [-3.239, -10.451, 0.0], [-2.085, -4.688, 39.408]], "species": ["Te", "Te", "Te", "Te", "Te", "Ir", "Ir", "Ir", "Ir", "Ir", "Te", "Te", "Te", "Te", "Te", "O", "Zn", "O", "Zn", "O", "O", "Zn", "Zn", "Zn", "Zn", "O", "O", "Zn", "Zn", "O", "O", "Zn", "Zn", "O", "O", "O", "O", "Zn", "Zn", "O", "O", "O", "O", "Zn", "Zn", "Zn", "Zn", "Zn", "O", "Zn", "O", "Zn", "O", "Zn", "O", "Zn", "O", "Zn", "O", "Zn", "O", "Zn", "O", "Zn", "O", "Zn", "O", "Zn", "O", "Zn", "O", "Zn", "O", "Zn", "O", "Zn", "O", "Zn", "O", "Zn", "O", "Zn", "O", "Zn", "O", "Zn", "O", "Zn", "O", "Zn", "O", "Zn", "O", "Zn", "O", "Zn", "O", "Zn", "O", "Zn", "O", "Zn", "O", "Zn", "O", "Zn", "O", "Zn", "O", "Zn", "O", "Zn", "Zn", "Zn", "Zn", "O", "O", "O", "O", "Zn", "Zn", "O", "O", "O", "O", "Zn", "Zn", "O", "O", "Zn", "Zn", "O", "O", "Zn", "Zn", "Zn", "O", "O", "Zn", "Zn", "O", "Zn", "O", "Te", "Te", "Te", "Te", "Te", "Ir", "Ir", "Ir", "Ir", "Ir", "Te", "Te", "Te", "Te", "Te", "Te", "Te", "Te", "Te", "Te", "Ir", "Ir", "Ir", "Ir", "Ir", "Te", "Te", "Te", "Te", "Te"], "cartesian_positions_angstrom": [[-5.854, -0.833, -15.571], [-2.584, -7.07, -15.572], [-2.603, -2.894, -15.556], [-5.858, -9.139, -15.531], [-5.858, -4.981, -15.489], [-3.552, -9.184, -14.22], [-3.587, -0.793, -14.2], [-3.564, -4.97, -14.173], [-6.821, -2.876, -14.131], [-6.834, -7.07, -14.1], [-4.534, -7.093, -12.948], [-1.328, -0.741, -12.854], [-4.541, -2.88, -12.863], [-7.805, -4.951, -12.787], [-7.818, -9.224, -12.773], [-4.869, -7.211, -10.304], [-4.843, 0.003, -10.224], [-4.88, -1.902, -10.211], [-8.093, -5.282, -10.142], [-1.649, -2.077, -10.116], [-8.117, -7.181, -10.162], [-1.604, -0.185, -10.112], [-4.86, -5.369, -9.917], [-6.5, -7.847, -9.408], [-3.245, -7.846, -9.391], [-6.439, -9.823, -9.352], [-3.246, -9.821, -9.356], [-6.463, -2.597, -9.357], [-3.301, -2.598, -9.344], [-3.244, -4.589, -9.304], [-6.467, -4.584, -9.286], [-3.239, -0.011, -7.459], [-6.469, -0.012, -7.461], [-6.465, -7.215, -7.484], [-3.259, -7.212, -7.474], [-6.472, -1.979, -7.439], [-3.259, -1.98, -7.432], [-3.228, -5.243, -7.41], [-6.489, -5.246, -7.402], [-8.094, -9.808, -6.546], [-4.854, -9.826, -6.541], [-4.857, -4.595, -6.521], [-1.621, -4.585, -6.516], [-1.625, -2.596, -6.547], [-8.099, -7.829, -6.568], [-4.864, -7.848, -6.541], [-4.867, -2.61, -6.518], [-1.62, -5.228, -4.651], [-8.097, -7.206, -4.682], [-4.858, -5.229, -4.654], [-4.859, -7.205, -4.669], [-8.097, -10.44, -4.673], [-4.859, -1.968, -4.652], [-4.858, -10.451, -4.668], [-1.62, -1.977, -4.664], [-3.239, -7.831, -3.74], [-3.239, -9.811, -3.74], [-6.478, -7.831, -3.74], [-6.478, -9.811, -3.74], [-6.478, -2.605, -3.74], [-6.478, -4.585, -3.74], [-3.239, -2.605, -3.74], [-3.239, -4.585, -3.74], [-6.478, -5.218, -1.87], [-6.478, -7.198, -1.87], [-3.239, -5.218, -1.87], [-3.239, -7.198, -1.87], [-6.478, -10.444, -1.87], [-3.239, -1.973, -1.87], [-3.239, -10.444, -1.87], [-6.478, -1.973, -1.87], [-8.097, -7.831, -0.935], [-8.097, -9.811, -0.935], [-4.858, -7.831, -0.935], [-4.858, -9.811, -0.935], [-4.858, -2.605, -0.935], [-4.858, -4.585, -0.935], [-1.619, -2.605, -0.935], [-1.619, -4.585, -0.935], [-4.858, -5.218, 0.935], [-4.858, -7.198, 0.935], [-1.619, -5.218, 0.935], [-8.097, -7.198, 0.935], [-4.858, -10.444, 0.935], [-1.619, -1.973, 0.935], [-8.097, -10.444, 0.935], [-4.858, -1.973, 0.935], [-6.478, -7.831, 1.87], [-6.478, -9.811, 1.87], [-3.239, -7.831, 1.87], [-3.239, -9.811, 1.87], [-3.239, -2.605, 1.87], [-3.239, -4.585, 1.87], [-6.478, -2.605, 1.87], [-6.478, -4.585, 1.87], [-3.239, -5.218, 3.74], [-3.239, -7.198, 3.74], [-6.478, -5.218, 3.74], [-6.478, -7.198, 3.74], [-3.239, -10.444, 3.74], [-6.478, -1.973, 3.74], [-6.478, -10.444, 3.74], [-3.239, -1.973, 3.74], [-4.858, -7.84, 4.65], [-4.858, -9.817, 4.681], [-8.097, -7.841, 4.653], [-8.096, -9.816, 4.667], [-1.62, -2.6, 4.672], [-1.619, -4.578, 4.65], [-4.858, -2.612, 4.667], [-4.858, -4.588, 4.663], [-4.851, -0.005, 6.538], [-8.087, -5.218, 6.516], [-1.616, 0.015, 6.567], [-4.851, -5.203, 6.546], [-4.855, -7.192, 6.513], [-8.096, -7.202, 6.518], [-4.859, -1.983, 6.539], [-1.62, -1.964, 6.544], [-6.465, -7.852, 7.399], [-3.248, -7.849, 7.406], [-3.216, -4.584, 7.43], [-6.482, -4.585, 7.436], [-3.216, -9.818, 7.471], [-6.489, -9.821, 7.481], [-3.236, -2.616, 7.458], [-6.483, -2.618, 7.457], [-6.486, -7.187, 9.281], [-3.228, -7.19, 9.297], [-3.173, -5.199, 9.342], [-6.489, -5.2, 9.354], [-3.27, -1.973, 9.35], [-6.465, -1.972, 9.349], [-6.469, 0.002, 9.387], [-3.213, 0.002, 9.404], [-8.092, -7.97, 9.911], [-4.835, -9.778, 10.154], [-4.826, -4.679, 10.112], [-4.868, -2.786, 10.108], [-4.858, -7.879, 10.137], [-1.594, -4.503, 10.211], [-1.627, -2.596, 10.224], [-8.084, -9.812, 10.304], [-1.85, -1.342, 12.76], [-5.11, -7.513, 12.773], [-1.893, -5.447, 12.857], [-5.111, -3.312, 12.844], [-8.374, -9.668, 12.936], [-6.071, -9.635, 14.084], [-6.095, -5.438, 14.122], [-2.873, -7.551, 14.153], [-2.853, -3.357, 14.183], [-6.112, -1.304, 14.211], [-7.056, -7.555, 15.474], [-3.806, -1.256, 15.518], [-3.826, -5.466, 15.539], [-7.064, -3.398, 15.564], [-3.852, -9.639, 15.562], [-8.135, -9.62, 18.293], [-4.906, -7.532, 18.366], [-8.132, -5.416, 18.321], [-4.905, -3.355, 18.343], [-1.675, -1.243, 18.361], [-5.862, -1.246, 19.669], [-5.907, -9.618, 19.731], [-2.61, -7.527, 19.662], [-5.881, -5.445, 19.711], [-2.638, -3.348, 19.699], [-3.609, -9.609, 21.015], [-6.852, -7.517, 21.085], [-3.6, -5.452, 21.038], [-6.84, -3.329, 21.041], [-3.623, -1.274, 21.079]]}}], "run_times": ["structure search with the learned potential PET-MAD (173 atoms): 780 s on 16 vCPUs (AMD EPYC).", "r²SCAN relaxation in our DFT code (173 atoms): 219 s on 16 vCPUs (Intel Xeon).", "r²SCAN single point in our DFT code (173 atoms): 2,130 s on 16 vCPUs (Intel Xeon)."]}